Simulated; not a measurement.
{"formula": "C18H17FN2O", "space_group": "P-1", "property": "orbital make-up of the electronic states", "method": {"name": "r²SCAN+rVV10, with Löwdin's projections of the states", "program": "our DFT code", "known_error": "In our tests on 61 crystals, our DFT code and VASP agreed within 0.05 eV on a centre and 1 point on a share nine times in ten, but another choice of orbitals often changes a share by 10 to 60% of itself, and typically moves a centre by 0.1 eV, or by 0.3 for an early metal's d and 0.7 for a metal's p."}, "notes": ["Our DFT code projects the states on free atoms' orbitals, made orthogonal by Löwdin's method, and our own script averages over energy, so counts and shares are approximate.", "A shell's centre is the mean energy of the middle 80% of its filled states, over all its element's atoms, and its marks are the means around their 10% and 90% points. Its count includes its share of the bonds, so a formally empty shell has one too.", "Energies are from the valence-band top, and states are counted down to −12 eV. A shell may have gaps between its marks, so its centre is a mean and needn't be a level. Weight in a distant band can pull a mark far out, and the centre too.", "The shares of the highest filled and the lowest empty state are means over any states that are degenerate with them. Those within 0.3 eV can differ, since a flatter band nearby can outweigh that state.", "The rest of the states lies in shells that aren't named, such as most elements' outer s, or in no orbital, as between the atoms.", "The remaining notes are on the crystal's structure and ground state.", "In a crystal of molecules, the gap in r²SCAN+rVV10 was typically 35 to 45% narrower than by G₀W₀ in our tests."], "caution": "Some of these results are doubtful; see the notes after them.", "structure": {"cell": {"a": 7.626, "b": 9.31, "c": 10.615, "alpha": 107.17, "beta": 87.83, "gamma": 91.67}, "sites": [["C", "2i", 0.0537, 0.1888, 0.1633], ["C", "2i", 0.0571, 0.097, 0.2458], ["C", "2i", 0.1451, 0.7613, 0.2054], ["C", "2i", 0.1998, 0.2789, 0.1517], ["C", "2i", 0.217, 0.3054, 0.61], ["C", "2i", 0.209, 0.0941, 0.3137], ["C", "2i", 0.1903, 0.8394, 0.3436], ["C", "2i", 0.2303, 0.4371, 0.7138], ["C", "2i", 0.2372, 0.8915, 0.8955], ["C", "2i", 0.2305, 0.784, 0.4452], ["C", "2i", 0.228, 0.6256, 0.4485], ["C", "2i", 0.2657, 0.0252, 0.5209], ["C", "2i", 0.29, 0.1719, 0.6177], ["C", "2i", 0.3176, 0.4339, 0.8247], ["C", "2i", 0.3486, 0.2749, 0.2216], ["C", "2i", 0.3561, 0.1817, 0.3025], ["C", "2i", 0.3802, 0.1752, 0.7313], ["C", "2i", 0.3947, 0.3056, 0.8354], ["H", "2i", 0.0564, 0.9688, 0.7393], ["H", "2i", 0.0077, 0.7738, 0.1851], ["H", "2i", 0.1446, 0.3063, 0.5246], ["H", "2i", 0.1706, 0.5403, 0.7112], ["H", "2i", 0.1692, 0.6416, 0.1839], ["H", "2i", 0.1936, 0.3498, 0.0874], ["H", "2i", 0.1379, 0.6116, 0.527], ["H", "2i", 0.2085, 1.0115, 0.9311], ["H", "2i", 0.186, 0.5479, 0.3557], ["H", "2i", 0.2246, 0.8031, 0.1356], ["H", "2i", 0.2842, 0.8629, 0.7927], ["H", "2i", 0.3364, 0.8655, 0.9561], ["H", "2i", 0.358, 0.5918, 0.4686], ["H", "2i", 0.4614, 0.3452, 0.2128], ["H", "2i", 0.4382, 0.0727, 0.7371], ["H", "2i", 0.4729, 0.1764, 0.3561], ["H", "2i", 0.464, 0.309, 0.9233], ["O", "2i", 0.0859, 0.8029, 0.909], ["N", "2i", 0.2135, 0.9946, 0.3927], ["N", "2i", 0.2761, 0.899, 0.5534], ["F", "2i", 0.3278, 0.5609, 0.9274]], "relaxed_in": "r²SCAN+rVV10", "starting_structure": "a measured one from the Crystallography Open Database"}, "values": {"filled_shells": {"C 2p": {"electrons_per_atom": 2.8, "centre_eV": -5.57, "lower_mark_eV": -9.8, "upper_mark_eV": -1.7}, "H 1s": {"electrons_per_atom": 0.7, "centre_eV": -6.06, "lower_mark_eV": -9.8, "upper_mark_eV": -3.8}, "O 2p": {"electrons_per_atom": 4.2, "centre_eV": -5.16, "lower_mark_eV": -8.7, "upper_mark_eV": -1.6}, "N 2p": {"electrons_per_atom": 3.4, "centre_eV": -4.93, "lower_mark_eV": -10.3, "upper_mark_eV": -1.6}, "F 2p": {"electrons_per_atom": 5.2, "centre_eV": -6.79, "lower_mark_eV": -9.8, "upper_mark_eV": -4.0}}, "shares_within_0.3_eV_of_the_valence_band_top_percent": {"C 2p": 85, "H 1s": 6, "N 2p": 6, "F 2p": 2, "the rest": 1}, "shares_within_0.3_eV_of_the_conduction_band_bottom_percent": {"C 2p": 79, "N 2p": 12, "H 1s": 2, "F 2p": 1, "the rest": 5}, "shares_of_the_highest_filled_state_percent": {"C 2p": 85, "N 2p": 6, "H 1s": 6, "F 2p": 2, "the rest": 1}, "shares_of_the_lowest_empty_state_percent": {"C 2p": 79, "N 2p": 13, "H 1s": 2, "F 2p": 1, "the rest": 5}}, "ground_state": {"method": "r²SCAN+rVV10", "program": "our DFT code", "energy_above_hull_meV_per_atom": 213, "magnetic_order": "none"}, "notes_on_the_results": {"notes": ["What a shell has below the lowest energy that is counted, as in the 2s bands of N, O and F, is left out, so its count can be short. That limit may run through a band here, so the marks and centres of N 2p may depend on it.", "The remaining notes are on the crystal's structure and ground state.", "Its volume ends 8% smaller and its cell's a ends 6% shorter than in the measured structure from which it began. The calculation leaves out thermal and zero-point expansion."]}, "run_times": {"this_property": ["Our DFT code, r²SCAN+rVV10 single point with density of states (78 atoms, 36 k-points, 336-point k-mesh for the density of states): 3.2 min on 16 vCPUs (AMD EPYC)."]}}